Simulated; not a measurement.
{"formula": "Y4MgZn5", "space_group": "P4/mmm", "property": "plasma frequency and Fermi velocity", "method": {"name": "r²SCAN", "program": "The DFT code and BoltzTraP2 26.3.1", "known_error": "In our tests on 28 metals, its plasma frequencies missed the measured ones by 13% in the median and were mostly too high, most of all in the magnets Fe and FeSn, at 1.7 and 2.6 times the measured."}, "notes": ["BoltzTraP2 interpolated the bands from 264 irreducible k-points. The sums over the Fermi surface are at 300 K, without spin–orbit coupling. The plasma frequency is Drude's, unscreened. All electrons are taken to have one mean free path λ, which isn't calculated. Correlations that make electrons heavier are left out."], "structure": {"cell": {"a": 3.512, "c": 17.508}, "sites": [["Y", "2g", 0, 0, 0.1921], ["Y", "2g", 0, 0, 0.3972], ["Mg", "1a", 0, 0, 0], ["Zn", "1d", 0.5, 0.5, 0.5], ["Zn", "2h", 0.5, 0.5, 0.0857], ["Zn", "2h", 0.5, 0.5, 0.2953]], "relaxed_in": "r²SCAN", "starting_structure": "a calculated one from the Alexandria database"}, "values": {"plasma_frequency_eV": 3.41, "rms_fermi_velocity_1e5_m_per_s": 3.71, "resistivity_times_mean_free_path_1e-16_ohm_m2": 18.1, "lowest_plasma_frequency_eV": 2.95, "highest_plasma_frequency_eV": 3.62, "resistivity_times_mean_free_path_along_best_axis_1e-16_ohm_m2": 16.2, "resistivity_times_mean_free_path_along_worst_axis_1e-16_ohm_m2": 23.4}, "ground_state": {"method": "r²SCAN", "program": "dft", "energy_above_hull_meV_per_atom": 61, "magnetic_order": "none"}, "notes_on_the_results": {"notes": ["The plasma frequency is 3.62 eV in the ab plane and 2.95 along c, with a root mean square of 3.41. On their own k-mesh, these sums have 0.70 states per eV and atom at the Fermi level.", "The resistivity times λ is 16.2 × 10⁻¹⁶ Ω m² in the ab plane and 23.4 along c, with a harmonic mean of 18.1."]}, "run_times": {"this_property": ["r²SCAN single point with band energies (10 atoms, 256 k-points, bands at 56 k-points): 18 s on 4 vCPUs (AMD EPYC).", "r²SCAN single point with band energies, 4 runs (10 atoms, 256 k-points): from 9 s (bands at 112 k-points) to 16 s (bands at 320 k-points) on 16 vCPUs (AMD EPYC), summing to 48 s.", "BoltzTraP2, band interpolation and Boltzmann transport, 3 runs (10 atoms): from 7 s (9 bands, 56 irreducible k-points) to 9 s (10 bands, 264 irreducible k-points) on 4 vCPUs (AMD EPYC), summing to 23 s.", "Together these used 16 vCPU-minutes."]}}